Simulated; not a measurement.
{"formula": "TiNb2O7", "space_group": "Cm", "property": "quasiparticle band gap", "method": {"name": "G₀W₀ from r²SCAN with the DFT code's correction for the incomplete basis, without phonons or spin–orbit coupling, but for the values that name the coupling", "program": "The DFT code, with the basis correction from", "known_error": "In our tests on 28 compounds of Ti, V or Cr, G₀W₀ from r²SCAN with the basis correction and the self-energy's diagonal alone missed 9 measured band gaps by 0.3 eV on average (by 6% in the median) and by 0.9 at worst, and was too wide in 7 and too narrow in 2. It lay from 0.27 eV below to 2.61 eV above the 19 measured optical gaps, which excitons can lower, and differed from them by 32% in the median. Spin–orbit coupling was included in 24 of those tests."}, "notes": ["For the gap with spin–orbit coupling, each band edge is moved as the coupling moves it in r²SCAN.", "Coordinates of k are in the reciprocal axes of the conventional cell."], "caution": "Some of these results are doubtful; see the notes after them.", "values": {"band_gap_eV": 2.77, "gap_type": "direct, or nearly so", "valence_top_at": "Γ", "conduction_bottom_at": "Γ", "least_direct_gap_eV": 2.77, "numerical_error_eV": 0.25, "quasiparticle_weight_at_valence_top": 0.69, "quasiparticle_weight_at_conduction_bottom": 0.78, "gap_between_the_same_states_in_r²SCAN_eV": 1.9, "gap_between_the_same_states_with_bare_exchange_eV": 12.3, "band_gap_with_spin_orbit_eV": 2.77, "least_direct_gap_with_spin_orbit_eV": 2.77}, "structure": {"cell": {"a": 20.539, "b": 3.77, "c": 12.015, "beta": 120.13}, "sites": [["Ti", "2a", 0, 0, 0], ["Ti", "2a", 0.0789, 0, 0.6451], ["Ti", "2a", 0.2908, 0, 0.3643], ["Nb", "2a", 0.11, 0, 0.3649], ["Nb", "2a", 0.1818, 0, 0.0055], ["Nb", "2a", 0.7069, 0, 0.6413], ["Nb", "2a", 0.8213, 0, 0.0083], ["Nb", "2a", 0.892, 0, 0.6343], ["Nb", "2a", 0.9248, 0, 0.3746], ["O", "2a", 0.0259, 0, 0.4222], ["O", "2a", 0.048, 0, 0.1972], ["O", "2a", 0.0995, 0, 0.0188], ["O", "2a", 0.1261, 0, 0.815], ["O", "2a", 0.1736, 0, 0.6023], ["O", "2a", 0.2067, 0, 0.3805], ["O", "2a", 0.2504, 0, 0.1974], ["O", "2a", 0.2936, 0, 1.003], ["O", "2a", 0.3708, 0, 0.5817], ["O", "2a", 0.4037, 0, 0.3845], ["O", "2a", 0.4991, 0, -0.0004], ["O", "2a", 0.598, 0, 0.6291], ["O", "2a", 0.6261, 0, 0.4234], ["O", "2a", 0.7103, 0, 0.0074], ["O", "2a", 0.7526, 0, 0.8136], ["O", "2a", 0.7898, 0, 0.6196], ["O", "2a", 0.8264, 0, 0.4044], ["O", "2a", 0.8776, 0, 0.1976], ["O", "2a", 0.9014, 0, 0.9899], ["O", "2a", 0.9494, 0, 0.8037], ["O", "2a", 0.9754, 0, 0.5872]], "relaxed_in": "r²SCAN", "starting_structure": "a calculated one from the Materials Project"}, "ground_state": {"method": "r²SCAN", "program": "dft", "energy_above_hull_meV_per_atom": 24, "band_gap_eV": 1.9, "magnetic_order": "none"}, "notes_on_the_results": {"notes": ["Other k-points, in another valley or along a flat band, lie so near an edge in energy that whether the gap is direct is too close to tell. Taken at face value, the valence band is about as high at the zone-boundary point k = (0, 0, 0.5) as at Γ.", "On 20 k-points, with the screening and the empty bands cut off at 100 eV, G₀W₀'s gap is an unconverged 2.77 eV between the final edge states. Extrapolating the mesh, from 5 and 20 points, changes that by 0.00 eV. The DFT code's own correction for the incomplete basis, taken from two further runs on that finer mesh, one without it and one with it and with the program's own choice of bands and screening cutoff, changes it by +0.01 eV. The numerical error is about ±0.25 eV, mostly from the basis. The basis's share of that error isn't measured for this crystal, but is taken as 40% of the correction, and at least 0.25 eV.", "The compact d levels of Ti converge very slowly with the basis in GW, so where they form a band edge, the gap rests on the DFT code's correction for that basis, and may be off by a few tenths of an eV. Its accuracy isn't established for Ti, where the error may be larger.", "Spin–orbit coupling changes r²SCAN's gap by under 0.02 eV.", "As is usual, this G₀W₀ takes only the self-energy's diagonal, and linearises the quasiparticle equation. The weights Z are from the runs without the basis correction.", "The DFT code gives the quasiparticle levels and their correction for the basis, and our own scripts extrapolate them in k-points and interpolate them onto a denser mesh of k-points.", "The remaining notes are on the crystal's structure and ground state.", "Another structure of this formula, one from the Materials Project in space group P1, lies 19 meV per atom below the crystal."]}, "run_times": {"this_property": ["G₀W₀@r²SCAN quasiparticle energies with their ground state (30 atoms, 5 k-points, 1,033 bands, 100 eV screening cutoff): 89 s on 4 vCPUs (AMD EPYC).", "G₀W₀@r²SCAN quasiparticle energies with their ground state (30 atoms, 20 k-points, 1,033 bands, 100 eV screening cutoff): 2.2 min on 16 vCPUs (AMD EPYC).", "r²SCAN single point with band energies (30 atoms, 24 k-points, bands at 9 k-points): 9 s on 16 vCPUs (AMD EPYC).", "r²SCAN single point with band energies (30 atoms, 24 k-points, bands at 1 k-point): 24 s on 4 vCPUs (AMD EPYC).", "G₀W₀@r²SCAN quasiparticle energies without the basis correction, with their ground state (30 atoms, 20 k-points, 1,033 bands, 100 eV screening cutoff): 5.6 min on 4 vCPUs (Intel Xeon).", "G₀W₀@r²SCAN quasiparticle energies with the basis correction, with their ground state (30 atoms, 20 k-points, 644 bands, 100 eV screening cutoff): 5.0 min on 4 vCPUs (Intel Xeon).", "r²SCAN+SOC single point with band energies (30 atoms, 24 k-points, with a search for the band edges over many further k-points): 35 s on 16 vCPUs (AMD EPYC).", "Together these used 98 vCPU-minutes."]}}